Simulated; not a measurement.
{"formula": "Hg(ClO3)(OH)", "space_group": "Pbcm", "property": "spin–orbit splittings at the band edges", "method": {"name": "r²SCAN with spin–orbit coupling", "program": "dft", "known_error": "In our tests on 11 semiconductors with no atom heavier than tellurium, r²SCAN's split-off energies were typically 5% under the measured ones (in Carrier and Wei, arXiv:cond-mat/0403409), while its gaps are usually too narrow, and its spin splittings have had only one test against measurement (Sakano et al., arXiv:1205.3005)."}, "notes": ["The bands, and so the gap, were made self-consistent with spin–orbit coupling, with no atom moved.", "The crystal has an inversion, which with time reversal keeps every level twofold, so no band's spins are split.", "Coordinates of k are in the reciprocal axes of the conventional cell.", "The remaining notes are on the crystal's structure and ground state.", "The gap in r²SCAN+rVV10 is typically 20 to 30% too narrow, by our tests."], "values": {"r²SCAN_gap_without_the_coupling_eV": 3.25, "r²SCAN_gap_with_the_coupling_eV": 3.22, "valence_top_at": "near k = (0.17, 0, 0.42)", "conduction_bottom_at": "Γ", "valence_spin_splitting_meV": 0, "valence_spin_splitting_coefficient_α_eV_Å": 0, "conduction_spin_splitting_meV": 0, "conduction_spin_splitting_coefficient_α_eV_Å": 0}, "structure": {"cell": {"a": 4.641, "b": 11.287, "c": 7.166}, "sites": [["Hg", "4c", 0.0648, 0.25, 0], ["H", "4d", 0.0403, 0.5884, 0.25], ["Cl", "4d", 0.4965, 0.4412, 0.25], ["O", "4d", 0.0801, 0.1605, 0.25], ["O", "4d", 0.1701, 0.4468, 0.25], ["O", "8e", 0.4278, 0.6299, 0.5817]], "relaxed_in": "r²SCAN+rVV10", "starting_structure": "a measured one from the Crystallography Open Database"}, "ground_state": {"method": "r²SCAN+rVV10", "program": "dft", "energy_above_hull_meV_per_atom": 131, "magnetic_order": "none"}, "notes_on_the_results": {"notes": ["Without the coupling, neither edge is a threefold level that lies clear of the other bands, so no split-off energy is given."]}, "run_times": {"this_property": ["r²SCAN single point (28 atoms, 30 k-points): 15 s on 4 vCPUs (AMD EPYC).", "r²SCAN single point (28 atoms, 96 k-points): 10 s on 16 vCPUs (AMD EPYC).", "r²SCAN single point with band energies (28 atoms, 30 k-points, bands at 67 k-points): 17 s on 16 vCPUs (AMD EPYC).", "r²SCAN single point with band energies, 2 runs (28 atoms, 30 k-points): 18 s (bands at 14 k-points) and 18 s (bands at 10 k-points) on 4 vCPUs (AMD EPYC).", "r²SCAN+SOC single point with band energies (28 atoms, 30 k-points, with a search for the band edges over many further k-points): 14 s on 16 vCPUs (AMD EPYC).", "Together these used 14 vCPU-minutes."]}}